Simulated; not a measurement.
{"formula": "Cs3KMg2Cl8", "space_group": "P-3m1", "property": "Bader charges", "method": {"name": "r²SCAN+rVV10, with Bader's analysis of the density", "program": "our DFT code", "known_error": "In our tests on over 100 crystals, our DFT code's and VASP's mean charges of an element differed by 0.01 e in the median, and by about 0.3 e at most, in perchlorates, where our DFT code's match a calculation with all the electrons."}, "notes": ["A Bader charge is not an oxidation state: in a salt it's usually smaller, and in an alloy it also counts how the atoms share the space.", "Our own script averages the atoms' charges, and gives any maximum of the density on a bond between two like atoms of a non-metal or metalloid to those atoms.", "The remaining notes are on the crystal's structure and ground state.", "The gap of a halide in r²SCAN+rVV10 is typically 25 to 35% too narrow, by our tests."], "values": {"mean_charges_e": {"Cs": 0.89, "K": 0.84, "Mg": 1.72, "Cl": -0.87}, "mean_basin_volumes_Å3": {"Cs": 41.1, "K": 19.0, "Mg": 5.9, "Cl": 39.3}}, "structure": {"cell": {"a": 7.461, "c": 9.711}, "sites": [["Cs", "1a", 0, 0, 0], ["Cs", "2d", "1/3", "2/3", 0.3779], ["K", "1b", 0, 0, 0.5], ["Mg", "2d", "1/3", "2/3", 0.8051], ["Cl", "2d", "1/3", "2/3", 0.0399], ["Cl", "6i", 0.1708, 0.8292, 0.7005]], "relaxed_in": "r²SCAN+rVV10", "starting_structure": "a calculated one from the Alexandria database"}, "ground_state": {"method": "r²SCAN+rVV10", "program": "our DFT code", "energy_above_hull_meV_per_atom": 62, "magnetic_order": "none"}, "run_times": {"this_property": ["Our DFT code, r²SCAN+rVV10 single point with Bader charges (14 atoms, 100 k-points): 38 s on 4 vCPUs (Intel Xeon)."]}}